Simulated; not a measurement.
{"formula": "Ba3GeO", "space_group": "Pnma", "property": "Seebeck coefficient against doping and temperature", "of": {"carriers": "holes"}, "method": {"name": "Boltzmann equation at a constant relaxation time, on HSE06's bands with spin–orbit coupling, as our own script fitted them to its levels and r²SCAN's", "program": "The DFT code and BoltzTraP2 26.3.1", "known_error": "In our tests on 16 doped crystals with gaps under 1 eV in r²SCAN, it missed 66 measured coefficients by 20 μV/K in the median, and nine in ten by under 70."}, "notes": ["BoltzTraP2 interpolated the bands from 177 k-points that symmetry leaves distinct, and misses further points near the edges by about 3 meV.", "The undoped values hang on the gap, and the coefficient above all on the assumption that electrons and holes have the same relaxation time. At 300 K they hold only for a perfect crystal, since a real one's defects can outnumber so few carriers. At 300 K the coefficient can be tens of μV/K off, since the sums count no state over 18 kT from the Fermi level.", "Each mass is that of one parabolic band with as many holes and the same conductivity or Seebeck coefficient. Those are of the holes alone, and count the undoped crystal's own among them.", "The values without an axis are for grains of all orientations side by side.", "While one sign of carrier conducts, the coefficient depends on how the relaxation time changes with energy, and not on its length. The second set of values has scattering in proportion to the density of states, which in doped crystals missed measurements by more, nearly always falling short, and sometimes had the wrong sign.", "Doping only moves the Fermi level in the static crystal's bands, which is crude at 10²¹ per cm³. Phonon drag and polarons are left out, and whether the crystal can be so doped or so heated isn't calculated."], "caution": "The crystal's structure or ground state is in some doubt; see the notes after the results.", "structure": {"cell": {"a": 7.58, "b": 10.705, "c": 7.511}, "sites": [["Ba", "4c", 0.0148, 0.25, 0.073], ["Ba", "8d", 0.217, 0.0379, 0.7162], ["Ge", "4c", 0.4706, 0.25, 0.9902], ["O", "4a", 0, 0, 0]], "relaxed_in": "r²SCAN+rVV10", "starting_structure": "a calculated one from the Materials Project"}, "values": {"net_doping_per_cm3": [1e+18, 1e+19, 1e+20, 1e+21], "seebeck_coefficient_microvolt_per_K": {"300 K": [488, 295, 139, 58], "600 K": [555, 427, 245, 104], "900 K": [44, 393, 305, 136]}, "seebeck_coefficient_with_scattering_by_density_of_states_microvolt_per_K": {"300 K": [411, 218, 59, 21], "600 K": [317, 324, 147, 41], "900 K": [-226, 128, 205, 63]}, "seebeck_coefficient_by_axis_microvolt_per_K": {"a": {"300 K": [505, 311, 147, 61], "600 K": [563, 438, 254, 110], "900 K": [15, 393, 315, 145]}, "b": {"300 K": [520, 325, 161, 56], "600 K": [516, 448, 261, 98], "900 K": [-67, 348, 308, 127]}, "c": {"300 K": [467, 274, 121, 58], "600 K": [575, 408, 229, 103], "900 K": [213, 428, 295, 134]}}, "conductivity_over_relaxation_time_1e18_per_ohm_m_s": {"300 K": [0.055, 0.54, 4.4, 35], "600 K": [0.045, 0.41, 3.9, 32], "900 K": [0.23, 0.4, 3.3, 28]}, "conductivity_over_relaxation_time_by_axis_1e18_per_ohm_m_s": {"a": {"300 K": [0.042, 0.42, 3.8, 32], "600 K": [0.039, 0.35, 3.4, 29], "900 K": [0.22, 0.37, 3.0, 26]}, "b": {"300 K": [0.035, 0.35, 3.4, 34], "600 K": [0.038, 0.33, 3.3, 30], "900 K": [0.27, 0.37, 2.9, 25]}, "c": {"300 K": [0.088, 0.84, 6.1, 38], "600 K": [0.058, 0.54, 4.9, 36], "900 K": [0.21, 0.47, 4.0, 32]}}, "undoped_seebeck_coefficient_microvolt_per_K": {"300 K": -101, "600 K": -52, "900 K": -35}, "undoped_seebeck_coefficient_with_scattering_by_density_of_states_microvolt_per_K": {"300 K": -642, "600 K": -366, "900 K": -255}, "undoped_seebeck_coefficient_by_axis_microvolt_per_K": {"a": {"300 K": -128, "600 K": -68, "900 K": -67}, "b": {"300 K": -600, "600 K": -248, "900 K": -135}, "c": {"300 K": 599, "600 K": 263, "900 K": 137}}, "undoped_conductivity_over_relaxation_time_1e18_per_ohm_m_s": {"300 K": 2.7e-05, "600 K": 0.019, "900 K": 0.24}, "undoped_conductivity_over_relaxation_time_by_axis_1e18_per_ohm_m_s": {"a": {"300 K": 2.1e-05, "600 K": 0.017, "900 K": 0.22}, "b": {"300 K": 3.4e-05, "600 K": 0.025, "900 K": 0.28}, "c": {"300 K": 2.5e-05, "600 K": 0.016, "900 K": 0.2}}, "undoped_carriers_of_each_sign_per_cm3": {"300 K": 210000000000000.0, "600 K": 1.9e+17, "900 K": 2.8e+18}, "fermi_level_below_the_valence_band_top_eV": {"300 K": [-0.08, -0.02, 0.06, 0.22], "600 K": [-0.24, -0.12, 0.01, 0.2], "900 K": [-0.33, -0.24, -0.06, 0.17]}, "conductivity_mass_in_electron_masses": {"300 K": [0.51, 0.53, 0.64, 0.81], "600 K": [0.68, 0.69, 0.73, 0.89], "900 K": [0.82, 0.83, 0.85, 1.0]}, "seebeck_mass_in_electron_masses": {"300 K": [0.96, 0.98, 1.2, 2.0], "600 K": [1.4, 1.4, 1.5, 1.9], "900 K": [1.6, 1.6, 1.7, 1.8]}, "highest_power_factor_over_relaxation_time_1e10_W_per_m_K2_s": {"300 K": 13, "600 K": 36, "900 K": 53}, "doping_at_that_power_factor_per_cm3": {"300 K": 6e+20, "600 K": 7e+20, "900 K": 7e+20}, "seebeck_coefficient_at_that_power_factor_microvolt_per_K": {"300 K": 79, "600 K": 128, "900 K": 160}, "with_a_coefficient_of_at_least_100_microvolt_per_K": {"highest_power_factor_over_relaxation_time_1e10_W_per_m_K2_s": {"300 K": 11}, "doping_at_that_power_factor_per_cm3": {"300 K": 3e+20}, "seebeck_coefficient_at_that_power_factor_microvolt_per_K": {"300 K": 101}}, "gap_of_these_bands_eV": 0.57}, "ground_state": {"method": "r²SCAN+rVV10", "program": "dft", "energy_above_hull_meV_per_atom": 0, "magnetic_order": "none"}, "notes_on_the_results": {"notes": ["The bands are r²SCAN's, corrected by a fit to HSE06's own levels at 47 k-points. Near the edges the fit misses a point that is left out of it by about 16 meV, on average.", "The bands have a gap of 0.57 eV, against a gap of 0.45 eV in r²SCAN with spin–orbit coupling.", "Within 0.3 eV of their top, the valence bands have maxima at Γ (one valley), at Γ (one valley, shared by 2 bands, 0.06 eV lower) and at Γ (one valley, 0.30 eV lower). Near the valence band's top the fit misses one of HSE06's own levels by 45 meV, so a valley there may be only the fit's, and the holes' masses and coefficients may be well off.", "The undoped crystal's own electrons and holes change the coefficient by 10 μV/K or more up to 10¹⁸ per cm³ at 600 K and up to 10¹⁹ at 900 K, and the second set's often at heavier doping and lower temperature too. Those values hang on the gap, and on giving electrons and holes the same relaxation time.", "The highest power factor is sought among the dopings of 10¹⁷ to 10²¹ per cm³ that give the coefficient the carriers' own sign, and leave the Fermi level within 0.5 eV of the gap. At 300 K its coefficient is under 100 μV/K in size, so the carriers' own conduction of heat would leave a poor thermoelectric.", "The remaining notes are on the crystal's structure and ground state.", "In r²SCAN+rVV10, a gap as narrow as this crystal's is often half the real one, or less."]}, "run_times": {"this_property": ["r²SCAN single point, 2 runs (20 atoms): 16 s (3×3×3 k-mesh) and 56 s (72 k-points) on 4 vCPUs (Intel Xeon Platinum 8259CL).", "r²SCAN single point with band energies, 3 runs (20 atoms, 36 k-points): from 16 s (bands at 4 k-points) to 59 s (bands at 72 k-points) on 4 vCPUs, summing to 98 s.", "r²SCAN+SOC single point with band energies, 7 runs (20 atoms, 36 k-points): from 25 s (bands at 6 k-points) to 90 s (bands at 66 k-points) on 16 vCPUs (AMD EPYC), summing to 6.7 min.", "Gaussian-process model of a hybrid's correction to the bands, 4 runs: 2 to 3 s each on 4 vCPUs, summing to 9 s.", "HSE06+SOC single point with band energies, 6 runs (20 atoms, 8 k-points, light settings): from 2.4 min (bands at 6 k-points) to 3.6 min (bands at 9 k-points) on 32 vCPUs (AMD EPYC), summing to 17 min.", "BoltzTraP2, band interpolation and Boltzmann transport (20 atoms, 20 bands, 177 irreducible k-points): 6 s on 4 vCPUs (AMD EPYC).", "BoltzTraP2, band interpolation and search for valleys (20 atoms, 20 bands, 177 irreducible k-points): 5 s on 4 vCPUs (AMD EPYC).", "Together these used 11 vCPU-hours."]}}